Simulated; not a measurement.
{"formula": "BaCa5As4", "space_group": "C2/m", "property": "phonon spectrum", "method": {"name": "harmonic phonons by finite displacements in r²SCAN+rVV10", "program": "Our DFT code for the forces and phonopy 4.13 for the interpolation, with our own scripts for the force constants and sums", "known_error": "In our tests of r²SCAN, 11 of 136 crystals with a measured structure had an imaginary mode, and in 7 crystals whose lowest mode was at 20i to 73i cm⁻¹, VASP's lay within 9 cm⁻¹ of it."}, "notes": ["The force constants are from frozen waves at 6 distinct wavevectors, on a superlattice that is at least 9 Å across.", "The LO–TO splitting is from Born charges and ε∞ found by perturbation theory in our DFT code with r²SCAN.", "The optical frequencies at Γ are without the shift of the longitudinal modes.", "The zone's boundary is listed only where a wave doubles the cell.", "The dispersion's lines are in the reciprocal axes of the conventional cell, and run from Γ up to the wave that doubles the primitive cell. A point with * is interpolated, which is least sure for the lowest branches, and can make a real mode imaginary. At ζ = 0 the longitudinal modes have their shift for that direction. On a superlattice under 10 Å across, a low mode with * can be off by half or more, as one was in our test of HfVGe.", "A negative frequency is an imaginary one.", "Wavevectors q are in the reciprocal axes of the conventional cell."], "caution": "Some of these results are doubtful; see the notes after them.", "structure": {"cell": {"a": 17.552, "b": 4.68, "c": 7.497, "beta": 95.04}, "sites": [["Ba", "2a", 0, 0, 0], ["Ca", "2c", 0, 0, 0.5], ["Ca", "4i", 0.3252, 0, 0.0096], ["Ca", "4i", 0.336, 0, 0.5205], ["As", "4i", 0.1915, 0, 0.2427], ["As", "4i", 0.4529, 0, 0.2686]], "relaxed_in": "r²SCAN+rVV10", "starting_structure": "a calculated one from the Alexandria database"}, "values": {"has_imaginary_modes": true, "most_imaginary_frequency_cm-1": -45, "most_imaginary_at": "Γ", "highest_frequency_cm-1": 259, "optical_frequencies_at_gamma_cm-1": [-45, 77, 79, 86, 92, 96, 103, 103, 111, 117, 126, 136, 143, 145, 149, 162, 167, 174, 184, 184, 191, 196, 197, 214, 216, 253, 254], "highest_longitudinal_frequency_at_gamma_cm-1": 259, "frequencies_at_zone_boundary_cm-1": {"q = (1/2, 1/2, 0)": [-16, 39, 72, 80, 81, 82, 95, 102, 103, 108, 114, 115, 116, 128, 137, 146, 150, 151, 158, 158, 175, 176, 189, 195, 199, 214, 218, 226, 234, 246], "q = (1, 0, 0)": [-12, 30, 44, 49, 59, 63, 69, 99, 102, 109, 112, 118, 125, 126, 129, 139, 140, 156, 161, 167, 176, 188, 190, 200, 200, 200, 213, 224, 248, 256], "q = (1/2, 1/2, 1/2)": [20, 50, 62, 64, 85, 93, 101, 102, 115, 116, 122, 125, 129, 133, 135, 143, 147, 151, 159, 162, 183, 184, 185, 189, 193, 204, 208, 225, 233, 234], "q = (0, 0, 1/2)": [23, 33, 54, 66, 66, 71, 83, 85, 89, 100, 104, 118, 130, 132, 143, 150, 150, 157, 157, 162, 164, 187, 189, 190, 192, 197, 220, 239, 247, 258], "q = (1, 0, 1/2)": [48, 50, 61, 61, 67, 79, 83, 83, 92, 94, 106, 125, 127, 130, 130, 150, 150, 156, 160, 164, 167, 183, 183, 193, 198, 202, 222, 225, 244, 250]}, "dispersion_cm-1": {"(ζ, 0, 0)": {"ζ = 0": [-39, 0, 0, 0, 77, 86, 89, 92, 103, 103, 104, 114, 117, 126, 141, 143, 145, 153, 162, 167, 174, 184, 191, 196, 197, 204, 214, 227, 254, 257], "ζ = 1/2*": [-29, 17, 26, 28, 70, 77, 80, 97, 102, 107, 109, 113, 122, 126, 137, 141, 142, 154, 163, 167, 174, 185, 193, 195, 199, 202, 214, 226, 251, 256], "ζ = 1": [-12, 30, 44, 49, 59, 63, 69, 99, 102, 109, 112, 118, 125, 126, 129, 139, 140, 156, 161, 167, 176, 188, 190, 200, 200, 200, 213, 224, 248, 256]}, "(0, ζ, 0)": {"ζ = 0": [-45, 0, 0, 0, 77, 79, 86, 92, 96, 103, 107, 111, 117, 126, 136, 144, 145, 149, 162, 167, 174, 184, 191, 196, 196, 214, 216, 241, 253, 254], "ζ = 1/2*": [26, 34, 57, 80, 82, 89, 99, 101, 105, 108, 109, 115, 118, 131, 137, 143, 151, 152, 157, 159, 175, 177, 187, 193, 204, 210, 220, 226, 235, 245], "ζ = 1": [-12, 30, 44, 49, 59, 63, 69, 99, 102, 109, 112, 118, 125, 126, 129, 139, 140, 156, 161, 167, 176, 188, 190, 200, 200, 200, 213, 224, 248, 256]}, "(0, 0, ζ)": {"ζ = 0": [-45, 0, 0, 0, 77, 80, 86, 92, 98, 103, 103, 114, 117, 126, 142, 143, 145, 158, 162, 167, 174, 184, 185, 196, 196, 197, 214, 249, 254, 257], "ζ = 1/4*": [-30, 20, 31, 58, 74, 79, 80, 87, 87, 98, 105, 121, 126, 128, 140, 148, 149, 155, 160, 166, 169, 185, 187, 193, 195, 197, 216, 247, 248, 257], "ζ = 1/2": [23, 33, 54, 66, 66, 71, 83, 85, 89, 100, 104, 118, 130, 132, 143, 150, 150, 157, 157, 162, 164, 187, 189, 190, 192, 197, 220, 239, 247, 258]}}, "density_of_states": {"bin_width_cm-1": 20, "percent_of_modes": [1, 3, 4, 7, 10, 11, 12, 13, 8, 11, 8, 6, 4], "percent_imaginary": 1.2}, "mean_frequency_cm-1": null, "zero_point_energy_meV_per_atom": null, "vibrational_entropy_J_per_K_mol_atoms": null, "isochoric_heat_capacity_J_per_K_mol_atoms": null}, "ground_state": {"method": "r²SCAN+rVV10", "program": "our DFT code", "energy_above_hull_meV_per_atom": 107, "magnetic_order": "none"}, "notes_on_the_results": {"notes": ["There are imaginary modes at 3 of the 6 wavevectors that were calculated. The lowest calculated mode is 45i cm⁻¹ at Γ. It has 65% of its kinetic energy on Ca, 20% on Ba and 14% on As. Ca moves furthest. So the crystal would distort at 0 K, unless zero-point motion prevents it. Heat can make such a structure stable, which harmonic phonons can't show.", "The sums over the modes don't count as values, since they need every mode to be real. With every imaginary mode, which is 1.2% of all, taken as a real one of the same size, the sums over the zone give a mean frequency of 140 cm⁻¹, a zero-point energy of 26.0 meV per atom, and at 298 K an entropy of 38.6 and a heat capacity of 23.9 J/(K·mol of atoms).", "The remaining notes are on the crystal's structure and ground state.", "At its size, the gap in r²SCAN+rVV10 is typically 20 to 40% too narrow, by our tests, and can be under half the real one."]}, "run_times": {"this_property": ["Our DFT code, r²SCAN+rVV10 single point (10 atoms, 120 k-points): 29 s on 4 vCPUs (Intel Xeon).", "Our DFT code, r²SCAN+rVV10 single point, 89 runs: from 11 s (10 atoms, 120 k-points) to 94 s (20 atoms, 60 k-points) on 16 vCPUs, summing to 64 min.", "Our DFT code, r²SCAN DFPT permittivity and Born charges with their ground state (10 atoms, 100 k-points, 540-point k-mesh for the density and further k-points of its own for the field's response): 2.6 min on 16 vCPUs (Intel Xeon).", "phonopy, phonon spectrum and thermal properties from given force constants (10 atoms): 3 s on 4 vCPUs (AMD EPYC).", "phonopy, phonon density of states from given force constants (10 atoms): 2 s on 4 vCPUs (AMD EPYC).", "phonopy, phonon dispersion from given force constants (10 atoms): 1 s on 4 vCPUs (AMD EPYC).", "Together these used 18 vCPU-hours."]}}